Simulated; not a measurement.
{"molecule": "Pd(OH)(dmap)", "what": "How (1-dimethylamino-2-propoxo)(hydroxo)palladium ionises, takes up an electron and breaks into ions, in the gas", "formula": "C5H13NO2Pd", "ligands": {"OH": "hydroxo", "dmap": "1-dimethylamino-2-propoxo"}, "about": "Each species is calculated as one molecule in vacuum, in its lowest form found. Molecules are chosen to fill series, and some have never been made.", "series": ["The ions of M(OH)(dmap), in the gas", "The ions of Pd(OH)X, in the gas", "Ions by the loss of OH from M(OH)(dmap), in the gas", "Ions by the loss of OH from Pd(OH)X, in the gas", "Ions by the loss of dmap from M(OH)(dmap), in the gas", "Ions by the loss of X from Pd(OH)X, in the gas"], "method": {"program": "PySCF 2.15.1, with density fitting. Our own code converges most of its orbitals, by direct minimisation, moves the atoms, and does some of its sums in a faster order.", "structures": "Relaxed in ωB97X-D3(BJ) and def2-TZVP (def2-SVP on C and H past 12 atoms), with core potentials beyond Kr, and with diffuse s and p functions for an anion. Differences of its forces gave the harmonic vibrations. Hirshfeld's charges and spins rest on spherical, spin-restricted Hartree–Fock atoms in their ground configurations, with fractional fillings.", "search": "A neutral's shapes, conformers and spins were searched with the learned potential OrbMol-v2, and then with DFT. Each ion was relaxed in its likely spins, first in def2-SVP, from the neutral's structure, from forms that the potential proposed and, with up to 8 atoms, from stretched and bent ones. dmap⁺ also started with a hydrogen moved on to the radical's N, O or S. An ion is given in the lowest form that any start reached, even if its bonds changed. Other isomers weren't searched for, and may lie lower.", "energies": "Differences of single points on those structures, with all electrons and scalar relativity (X2C), in x2c-TZVPPall with diffuse s, p and d functions (on H, x2c-TZVPall with a diffuse s). Each electronic state is the lowest found in ωB97X-D3(BJ), and the other methods start from it. Open shells are unrestricted, and so is a singlet where that was found to lower it. The main method is ωB97M-V, whose VV10 term is added after convergence, and B2GP-PLYP is a double hybrid. Each species has the spin that is lowest in ωB97M-V, unless all three other functionals put another lower. PBE0, and r²SCAN more so, tend to spread a hole or an extra electron too widely, which makes such ions too stable. An anion counts only if it holds its electron, in ωB97M-V and at its own structure, since the energy of one that doesn't depends on the basis.", "shared_terms": "Every method's value includes the same spin–orbit shift, from two-component X2C with Boettger's screening, in a split-valence basis, with 30% exact and 70% non-collinear Slater exchange, whose spin part is scaled where a transition metal's spin would otherwise change. In tests that scaling itself lowered a state by up to 0.14 eV (2% of an ionisation energy), and which states had it isn't recorded. The shift can also miss much of a degenerate level's lowering, which matters most in small radicals of heavy metals. Adiabatic values and thresholds are for 0 K, with the same unscaled zero-point energies. Vertical ones have none. An affinity is positive where the anion lies below the neutral.", "neutrals_whose_search_was_refined_in_PBE0-D3(BJ)_in_dft": ["Pd(OH)(dmap)", "Pd(dmap)", "OH", "dmap"]}, "checks_against_measurements": ["On 24 measured vertical ionisation energies of transition metals' compounds (d⁰ and d¹⁰ halides and oxides, metallocenes and two carbonyls), ωB97M-V is off by a mean of 0.22 eV (2.3%), which passes the limit of 5% that was set beforehand, as do its trends. It had no case like this one, so this counts as unchecked.", "On 23 measured adiabatic ionisation energies of transition metals' compounds (small oxides, carbonyls, Cp compounds and three monofluorides), ωB97M-V is off by a mean of 0.22 eV (2.9%), which passes the limit of 5% that was set beforehand, as do its trends. It had no case like this one, so this counts as unchecked.", "On 36 measured adiabatic electron affinities of transition metals' compounds (mostly oxides and carbonyls, with only two halides), ωB97M-V is off by a mean of 0.20 eV (9.8%), which passes the limit of 12% that was set beforehand, as do its trends. It had no case like this one, so this counts as unchecked.", "On 14 measured vertical detachment energies (two thirds of them of metal halides' closed-shell anions), ωB97M-V is off by a mean of 0.13 eV (2.7%), but that is too few to judge. It gave no value for 1 more. Its mean signed error is -2.0%, and its largest is 0.22 eV. Its differences between related molecules are 17% off, and 5 of the 5 that are clearly not zero have the right sign. The other methods' mean errors are PBE0-D3(BJ) 11.1% on 14, r²SCAN-D4 15.0% on 14, B2GP-PLYP-D3(BJ) 5.4% on 14, CCSD(T) 1.2% on 14.", "On 16 measured thresholds of dissociative ionisation (of halomethanes, three hydrides and three carbonyls), ωB97M-V is off by a mean of 0.25 eV (2.1%), which passes the limit of 3% that was set beforehand, as do its trends. It had no case like this one, so this counts as unchecked.", "Vertical affinities and the other thresholds have no check of their own."], "check_of_the_search": "120 of these molecules, of up to 25 atoms, were drawn at random and calculated again from other starts, with twice the search. Of 63 main-group ones, 59 kept their ionisation energies and adiabatic affinity within 0.05 eV (about 0.5% of an ionisation energy), and in 1 a value changed by over 0.2 eV or only one search found the ion. Of 57 with a transition metal, 54 kept their ionisation energies and adiabatic affinity within 0.05 eV (about 0.5% of an ionisation energy), and in none a value changed by over 0.2 eV or only one search found the ion.", "check_in_a_second_code": "Psi4 1.11 repeated ωB97M-V's single points for 56 small molecules drawn at random, from its own first guess and with no search for the electronic state. Of 99 adiabatic ionisation energies and affinities, 88 agree within 0.02 eV (about 0.2% of an ionisation energy, or 1% of an affinity), and 9 differ by over 0.1 eV. In 8 of those Psi4's total energies are the higher, as they would be if it stopped in a higher state. The median difference is 0.3 meV. ", "doubts": ["Some of these results are doubtful; see the notes after them."], "ionisation": {"vertical_ionisation_energy": {"eV": {"ωB97M-V": 7.96, "PBE0-D3(BJ)": 7.67, "r²SCAN-D4": 7.37, "B2GP-PLYP-D3(BJ)": 8.06}, "agreement": "They agree on its sign, and span 0.69 eV (9% of ωB97M-V's).", "of_which_eV": {"spin–orbit": 0.0}}, "adiabatic_ionisation_energy": {"eV": {"ωB97M-V": 7.63, "PBE0-D3(BJ)": 7.28, "r²SCAN-D4": 6.99, "B2GP-PLYP-D3(BJ)": 7.6}, "agreement": "They agree on its sign, and span 0.64 eV (8% of ωB97M-V's).", "of_which_eV": {"zero-point": 0.03, "spin–orbit": 0.0}}, "the_ion's_relaxation_from_the_neutral's_structure_in_ωB97M-V_eV": -0.37, "the_orbital_that_is_emptied_in_ωB97M-V": {"percent_on": {"O 2p": 64, "Pd 4d": 24, "H 1s": 6}, "rms_radius_Å": 1.6, "without_that_electron_it_is_a": "doublet"}}, "attachment": {"vertical_electron_affinity": {"eV": {"ωB97M-V": 0.84, "PBE0-D3(BJ)": 0.81, "r²SCAN-D4": 0.83, "B2GP-PLYP-D3(BJ)": 0.92}, "agreement": "They agree on its sign, and span 0.11 eV (13% of ωB97M-V's).", "of_which_eV": {"spin–orbit": -0.01}}, "adiabatic_electron_affinity": {"eV": {"ωB97M-V": 1.57, "PBE0-D3(BJ)": 1.43, "r²SCAN-D4": 1.37, "B2GP-PLYP-D3(BJ)": 1.49}, "agreement": "They agree on its sign, and span 0.20 eV (13% of ωB97M-V's).", "of_which_eV": {"zero-point": 0.13, "spin–orbit": 0.0}}, "anion's_vertical_detachment_energy": {"eV": {"ωB97M-V": 2.06, "PBE0-D3(BJ)": 1.92, "r²SCAN-D4": 1.83, "B2GP-PLYP-D3(BJ)": 2.06}, "agreement": "They agree on its sign, and span 0.23 eV (11% of ωB97M-V's).", "of_which_eV": {"spin–orbit": -0.03}}, "the_ion's_relaxation_from_the_neutral's_structure_in_ωB97M-V_eV": -0.6, "the_extra_electron's_orbital_in_the_relaxed_anion_in_ωB97M-V": {"percent_on": {"Pd 4d": 50, "O 2p": 18, "N 2p": 8, "Pd 5s": 7, "beyond the free atoms' filled and partly filled shells": 12}, "rms_radius_Å": 1.8, "without_that_electron_it_is_a": "singlet"}}, "breaking": {"a_threshold_is": "The least energy that an electron has to bring, for two parts at rest in their lowest forms. An ion can appear later than that, since no barrier or rate of breaking is calculated, and attachment happens only at the molecule's resonances, which aren't calculated either. A negative threshold means that the step gives out energy. To break a bond into neutrals or an ion pair, an electron usually has to excite the molecule first, which can take several eV more than the energy given. Only the breaks that are listed were calculated, and another, such as one within a ligand or the loss of H2 or HX, may need less.", "breaks": [{"parts": [{"species": "Pd(dmap)", "name": "(1-dimethylamino-2-propoxo)palladium", "spins": {"Pd(dmap)": "doublet", "Pd(dmap)⁺": "singlet", "Pd(dmap)⁻": "singlet"}, "in_ωB97M-V_eV": {"adiabatic ionisation energy": 6.83, "adiabatic electron affinity, to Pd(dmap)⁻ (rearranged)": 0.76}, "notes": ["Pd(dmap)⁻ has 1 stretched or broken Pd–N bond (5.04 Å).", "In the search's def2-SVP, the lowest form with the neutral's bonds is a singlet 0.2 eV higher, which may not be a minimum."]}, {"species": "OH", "name": "hydroxyl radical", "spins": {"OH": "doublet", "OH⁺": "triplet", "OH⁻": "singlet"}, "in_ωB97M-V_eV": {"adiabatic ionisation energy": 12.98, "adiabatic electron affinity": 1.7}}], "thresholds": [{"bond dissociation energy at 0 K": "Pd(OH)(dmap) → Pd(dmap) + OH", "eV": {"ωB97M-V": 2.84, "PBE0-D3(BJ)": 2.85, "r²SCAN-D4": 3.09, "B2GP-PLYP-D3(BJ)": 2.96}, "agreement": "They agree on its sign, and span 0.25 eV (9% of ωB97M-V's).", "of_which_eV": {"zero-point": -0.18, "spin–orbit": 0.01}}, {"dissociative ionisation": "e⁻ + Pd(OH)(dmap) → Pd(dmap)⁺ + OH + 2 e⁻", "eV": {"ωB97M-V": 9.68, "PBE0-D3(BJ)": 9.55, "r²SCAN-D4": 9.64, "B2GP-PLYP-D3(BJ)": 9.55}, "agreement": "They agree on its sign, and span 0.13 eV (1% of ωB97M-V's).", "of_which_eV": {"zero-point": -0.12, "spin–orbit": 0.0}, "dissociation_energy_of_Pd(OH)(dmap)⁺_into_these_in_ωB97M-V_eV": 2.04}, {"dissociative ionisation": "e⁻ + Pd(OH)(dmap) → Pd(dmap) + OH⁺ + 2 e⁻", "eV": {"ωB97M-V": 15.82, "PBE0-D3(BJ)": 15.81, "r²SCAN-D4": 16.09, "B2GP-PLYP-D3(BJ)": 15.89}, "agreement": "They agree on its sign, and span 0.28 eV (2% of ωB97M-V's).", "of_which_eV": {"zero-point": -0.22, "spin–orbit": 0.01}, "dissociation_energy_of_Pd(OH)(dmap)⁺_into_these_in_ωB97M-V_eV": 8.19}, {"dissociative attachment": "e⁻ + Pd(OH)(dmap) → Pd(dmap)⁻ (rearranged) + OH", "eV": {"ωB97M-V": 2.08, "PBE0-D3(BJ)": 2.14, "r²SCAN-D4": 2.35, "B2GP-PLYP-D3(BJ)": 2.05}, "agreement": "They agree on its sign, and span 0.30 eV (14% of ωB97M-V's).", "of_which_eV": {"zero-point": -0.26, "spin–orbit": 0.02}, "dissociation_energy_of_Pd(OH)(dmap)⁻_into_these_in_ωB97M-V_eV": 3.64}, {"dissociative attachment": "e⁻ + Pd(OH)(dmap) → Pd(dmap) + OH⁻", "eV": {"ωB97M-V": 1.14, "PBE0-D3(BJ)": 1.28, "r²SCAN-D4": 1.48, "B2GP-PLYP-D3(BJ)": 1.22}, "agreement": "They agree on its sign, and span 0.34 eV (30% of ωB97M-V's).", "of_which_eV": {"zero-point": -0.17, "spin–orbit": 0.01}, "dissociation_energy_of_Pd(OH)(dmap)⁻_into_these_in_ωB97M-V_eV": 2.7}, {"ion pair": "e⁻ + Pd(OH)(dmap) → Pd(dmap)⁺ + OH⁻ + e⁻", "eV": {"ωB97M-V": 7.97, "PBE0-D3(BJ)": 7.97, "r²SCAN-D4": 8.02, "B2GP-PLYP-D3(BJ)": 7.81}, "agreement": "They agree on its sign, and span 0.21 eV (3% of ωB97M-V's).", "of_which_eV": {"zero-point": -0.12, "spin–orbit": 0.0}}]}, {"parts": [{"species": "Pd(OH)", "name": "hydroxopalladium", "spins": {"Pd(OH)": "doublet", "Pd(OH)⁺": "triplet", "Pd(OH)⁻": "singlet"}, "in_ωB97M-V_eV": {"adiabatic ionisation energy": 8.95, "adiabatic electron affinity": 1.18}}, {"species": "dmap", "name": "1-dimethylamino-2-propoxyl radical", "spins": {"dmap": "doublet", "dmap⁺": "singlet", "dmap⁻": "singlet"}, "in_ωB97M-V_eV": {"adiabatic ionisation energy, to dmap⁺ (rearranged)": 4.3, "adiabatic electron affinity": 1.8}, "notes": ["dmap⁺ has 1 stretched or broken C–H bond (2.26 Å) and 1 new N–H contact at a bonding distance (1.04 Å).", "In the search's def2-SVP, the lowest form with the neutral's bonds is a triplet 3.4 eV higher, which may not be a minimum."]}], "thresholds": [{"bond dissociation energy at 0 K": "Pd(OH)(dmap) → Pd(OH) + dmap", "eV": {"ωB97M-V": 2.97, "PBE0-D3(BJ)": 2.94, "r²SCAN-D4": 3.16, "B2GP-PLYP-D3(BJ)": 3.36}, "agreement": "They agree on its sign, and span 0.42 eV (14% of ωB97M-V's).", "of_which_eV": {"zero-point": -0.18, "spin–orbit": -0.03}}, {"dissociative ionisation": "e⁻ + Pd(OH)(dmap) → Pd(OH)⁺ + dmap + 2 e⁻", "eV": {"ωB97M-V": 11.92, "PBE0-D3(BJ)": 11.78, "r²SCAN-D4": 11.9, "B2GP-PLYP-D3(BJ)": 12.54}, "agreement": "They agree on its sign, and span 0.76 eV (6% of ωB97M-V's).", "of_which_eV": {"zero-point": -0.2, "spin–orbit": 0.0}, "dissociation_energy_of_Pd(OH)(dmap)⁺_into_these_in_ωB97M-V_eV": 4.29}, {"dissociative ionisation": "e⁻ + Pd(OH)(dmap) → Pd(OH) + dmap⁺ (rearranged) + 2 e⁻", "eV": {"ωB97M-V": 7.27, "PBE0-D3(BJ)": 7.4, "r²SCAN-D4": 7.78, "B2GP-PLYP-D3(BJ)": 7.53}, "agreement": "They agree on its sign, and span 0.51 eV (7% of ωB97M-V's).", "of_which_eV": {"zero-point": -0.06, "spin–orbit": -0.03}, "dissociation_energy_of_Pd(OH)(dmap)⁺_into_these_in_ωB97M-V_eV": -0.37}, {"dissociative attachment": "e⁻ + Pd(OH)(dmap) → Pd(OH)⁻ + dmap", "eV": {"ωB97M-V": 1.78, "PBE0-D3(BJ)": 1.7, "r²SCAN-D4": 1.73, "B2GP-PLYP-D3(BJ)": 1.82}, "agreement": "They agree on its sign, and span 0.12 eV (7% of ωB97M-V's).", "of_which_eV": {"zero-point": -0.2, "spin–orbit": -0.01}, "dissociation_energy_of_Pd(OH)(dmap)⁻_into_these_in_ωB97M-V_eV": 3.35}, {"dissociative attachment": "e⁻ + Pd(OH)(dmap) → Pd(OH) + dmap⁻", "eV": {"ωB97M-V": 1.17, "PBE0-D3(BJ)": 1.31, "r²SCAN-D4": 1.59, "B2GP-PLYP-D3(BJ)": 1.47}, "agreement": "They agree on its sign, and span 0.42 eV (36% of ωB97M-V's).", "of_which_eV": {"zero-point": -0.23, "spin–orbit": -0.03}, "dissociation_energy_of_Pd(OH)(dmap)⁻_into_these_in_ωB97M-V_eV": 2.73}, {"ion pair": "e⁻ + Pd(OH)(dmap) → Pd(OH)⁻ + dmap⁺ (rearranged) + e⁻", "eV": {"ωB97M-V": 6.08, "PBE0-D3(BJ)": 6.16, "r²SCAN-D4": 6.36, "B2GP-PLYP-D3(BJ)": 5.99}, "agreement": "They agree on its sign, and span 0.37 eV (6% of ωB97M-V's).", "of_which_eV": {"zero-point": -0.07, "spin–orbit": -0.01}}]}], "notes": ["In ωB97M-V the lowest dissociative ionisation here is e⁻ + Pd(OH)(dmap) → Pd(OH) + dmap⁺ (rearranged) + 2 e⁻, at 7.27 eV. It's the lowest in the other methods too.", "Of the thresholds given, the lowest whose ion keeps its own bonds is e⁻ + Pd(OH)(dmap) → Pd(dmap)⁺ + OH + 2 e⁻, at 9.68 eV.", "In ωB97M-V the form found of Pd(OH)(dmap)⁺ lies 0.37 eV above Pd(OH) and dmap⁺ (rearranged), so it's at best metastable, and a loose complex of those would be lower.", "In ωB97M-V the lowest dissociative attachment here is e⁻ + Pd(OH)(dmap) → Pd(dmap) + OH⁻, at 1.14 eV. It's the lowest in the other methods too."]}, "structures": [{"species": "Pd(OH)(dmap)", "spin": "singlet", "spins_relaxed": ["singlet", "triplet"], "electronic_energies_of_other_low_spins_over_this_one_eV": {"triplet": {"ωB97M-V": 0.5, "PBE0-D3(BJ)": 0.35, "r²SCAN-D4": 0.24, "B2GP-PLYP-D3(BJ)": 0.54}}, "in_ωB97X-D3(BJ)": {"parts": [{"part": "Pd", "count": 1, "Hirshfeld_charge_e": 0.66}, {"part": "OH", "count": 1, "distances_Å": {"Pd–O": 1.954}, "Hirshfeld_charge_e": -0.43}, {"part": "dmap", "count": 1, "distances_Å": {"Pd–O": 1.955, "Pd–N": 2.023}, "Hirshfeld_charge_e": -0.23}], "angles_degrees": {"N–Pd–O": [86, 98], "O–Pd–O": [175]}, "zero_point_energy_eV": 5.117, "atoms_Å": "Pd 0.000 0.000 0.000; O 1.209 1.383 0.664; H 1.497 1.195 1.565; O -1.109 -1.402 -0.792; C -2.426 -0.962 -0.959; C -3.367 -2.148 -1.145; C -2.802 -0.134 0.268; N -1.744 0.895 0.504; C -1.905 2.064 -0.388; C -1.743 1.352 1.907; H -2.518 -0.311 -1.859; H -3.334 -2.800 -0.258; H -3.039 -2.738 -2.013; H -4.407 -1.823 -1.315; H -3.786 0.364 0.194; H -2.804 -0.800 1.143; H -1.047 2.733 -0.243; H -2.846 2.590 -0.146; H -1.933 1.732 -1.433; H -2.712 1.826 2.146; H -1.584 0.492 2.570; H -0.926 2.071 2.040"}}, {"species": "Pd(OH)(dmap)⁺", "spin": "doublet", "⟨S²⟩_in_ωB97M-V": 0.76, "spins_relaxed": ["doublet", "quartet"], "starts_relaxed": {"by the learned potential": 32, "by DFT": 4}, "in_ωB97X-D3(BJ)": {"parts": [{"part": "Pd", "count": 1, "Hirshfeld_charge_e": 0.88, "Hirshfeld_spin": 0.43}, {"part": "OH", "count": 1, "distances_Å": {"Pd–O": 1.88}, "Hirshfeld_charge_e": -0.22, "Hirshfeld_spin": 0.21}, {"part": "dmap", "count": 1, "distances_Å": {"Pd–O": 1.85, "Pd–N": 2.013}, "Hirshfeld_charge_e": 0.34, "Hirshfeld_spin": 0.36}], "angles_degrees": {"N–Pd–O": [87, 91], "O–Pd–O": [176]}, "zero_point_energy_eV": 5.15, "atoms_Å": "Pd 0.000 0.000 0.000; O 1.257 0.888 -1.080; H 0.897 1.332 -1.863; O -1.202 -0.805 1.153; C -0.657 -1.308 2.378; C -1.461 -2.511 2.846; C 0.806 -1.624 2.113; N 1.432 -0.509 1.321; C 2.674 -0.970 0.649; C 1.724 0.685 2.160; H -0.754 -0.494 3.120; H -2.513 -2.226 2.984; H -1.410 -3.324 2.107; H -1.072 -2.878 3.808; H 1.393 -1.780 3.033; H 0.873 -2.531 1.495; H 3.082 -0.150 0.048; H 3.394 -1.274 1.425; H 2.443 -1.824 0.000; H 0.812 1.023 2.667; H 2.107 1.484 1.513; H 2.484 0.413 2.908"}}, {"species": "Pd(OH)(dmap)⁻", "spin": "doublet", "⟨S²⟩_in_ωB97M-V": 0.75, "spins_relaxed": ["doublet", "quartet"], "starts_relaxed": {"by the learned potential": 28, "by DFT": 3}, "in_ωB97X-D3(BJ)": {"parts": [{"part": "Pd", "count": 1, "Hirshfeld_charge_e": 0.35, "Hirshfeld_spin": 0.84}, {"part": "OH", "count": 1, "distances_Å": {"Pd–O": 2.069}, "Hirshfeld_charge_e": -0.58, "Hirshfeld_spin": 0.03}, {"part": "dmap", "count": 1, "distances_Å": {"Pd–O": 2.09, "Pd–N": 2.303}, "Hirshfeld_charge_e": -0.77, "Hirshfeld_spin": 0.13}], "angles_degrees": {"N–Pd–O": [82, 94], "O–Pd–O": [175]}, "zero_point_energy_eV": 4.99, "atoms_Å": "Pd 0.000 0.000 0.000; O 1.794 0.168 -1.018; H 2.534 0.062 -0.413; O -1.889 -0.170 0.878; C -2.694 -0.968 0.102; C -4.169 -0.825 0.510; C -2.553 -0.635 -1.401; N -1.162 -0.737 -1.846; C -0.727 -2.104 -2.084; C -0.826 0.117 -2.973; H -2.442 -2.058 0.213; H -4.494 0.221 0.371; H -4.274 -1.068 1.579; H -4.837 -1.488 -0.071; H -3.217 -1.271 -2.031; H -2.863 0.415 -1.527; H 0.361 -2.105 -2.247; H -1.239 -2.549 -2.969; H -0.943 -2.723 -1.203; H -1.319 -0.218 -3.915; H -1.137 1.148 -2.754; H 0.268 0.116 -3.098"}}], "notes_on_the_results": {"doubts": ["The double hybrid lies 0.62 eV outside the other functionals' range for e⁻ + Pd(OH)(dmap) → Pd(OH)⁺ + dmap + 2 e⁻. Either side may be wrong, as where one determinant describes a species badly."]}, "run_times": ["ωB97X-D3(BJ) relaxations of a neutral species, with its vibrations, and its single points in four functionals and with spin–orbit coupling, and its ions at that structure, its Hartree–Fock orbitals and its dipole in small fields, in PySCF, 3 runs (19 to 22 atoms): 1,452 to 3,041 s each on 8 vCPUs (AMD EPYC, Intel Xeon).", "search over the ions' shapes, conformers and spins, with the learned potential OrbMol-v2, 4 runs (3 to 22 atoms): 15 to 360 s each on 4 vCPUs (AMD EPYC).", "ωB97X-D3(BJ) relaxations of a cation, with its vibrations, and its single points in four functionals and with spin–orbit coupling, in PySCF, 3 runs (19 to 22 atoms): 939 to 2,286 s each on 8 vCPUs (AMD EPYC, Intel Xeon).", "ωB97X-D3(BJ) relaxations of an anion, with its vibrations, and its single points in four functionals and with spin–orbit coupling, in PySCF, 3 runs (19 to 22 atoms): 737 to 3,448 s each on 8 vCPUs (AMD EPYC, Intel Xeon).", "ωB97X-D3(BJ) relaxations of a neutral species, with its vibrations, and its single points in four functionals and with spin–orbit coupling, and its ions at that structure, its Hartree–Fock orbitals and its dipole in small fields, in PySCF, 2 runs (2 to 3 atoms): 21 to 187 s each on 4 vCPUs (AMD EPYC).", "ωB97X-D3(BJ) relaxations of a cation, with its vibrations, and its single points in four functionals and with spin–orbit coupling, in PySCF, 2 runs (2 to 3 atoms): 16 to 150 s each on 4 vCPUs (AMD EPYC).", "ωB97X-D3(BJ) relaxations of an anion, with its vibrations, and its single points in four functionals and with spin–orbit coupling, in PySCF, 2 runs (2 to 3 atoms): 16 to 210 s each on 4 vCPUs (AMD EPYC).", "search over shapes, conformers and spins, with the learned potential OrbMol-v2 (3 atoms): 10 s on 4 vCPUs (AMD EPYC)."]}